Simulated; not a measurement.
{"material": "amorphous SiO₂/largely crystalline HfO₂ with an oxide layer of 50% Ra and 50% Yb", "family": "dipole layers between amorphous silica and largely crystalline hafnia", "design": {"dopant": "Yb", "codopant": "Ra", "share": 50}, "added_cations_1e14_per_cm2": {"Ra": 3.63, "Yb": 3.63}, "method": "Learned potentials made this structure. NEP89 quenched the two films, and PET-MAD relaxed them, and then, with every mass set to 25 u, melted the middle of the stack at 5000 K, held it at 3200 K for 4.5 ps, cooled it to 1400 K in 9 ps and then to 100 K, and relaxed it. r²SCAN in VASP at 420 eV (PAW, Γ point, dipole correction) then relaxed it for up to 12 steps, towards 0.12 eV/Å. Atoms tagged 0 stayed where the potentials put them, and those tagged 2 moved as one body. A threshold shift is the vacuum step of a blank, which is the same stack with a layer of HfO₂, less this stack's. The learned potential is poor for open 4f shells, so it melted Lu in place of Yb, and only the DFT relaxation tells the two apart. There Yb is trivalent, with its 4f electrons held in the core, so their levels are left out of the gap. Our DFT code has no PAW file of Eu, Gd or Yb with 4f in the core, so VASP calculated these cells. The undoped ones are our DFT code's.", "check_against_measurements": "This method missed its check: for six elements, differences between mean shifts were 0.32 V off, where 0.25 was allowed and predicting no change gives 0.44. That supports a large change's direction, and not its size. The other quantities are unchecked. No measured shift was compared for Ra. No measured shift was compared for Yb.", "limits": "There is no silicon channel, gate metal or fixed charge, and the layer was put at the interface by hand. The potentials have no explicit long-range electrostatics. PET-MAD's energies favour large dipoles more than r²SCAN's do, so it probably exaggerates differences between layers. The slab's free faces can set its gap. The melt's height is fixed by an assumed volume for each oxide, which the added thickness mostly repeats.", "note": "This is one small glass. Its step scatters from glass to glass by 0.6 to 1.2 V, depending on the layer, so only the mean of many is a prediction. A state's shares are of its weight inside VASP's PAW spheres, and another division would give other shares.", "zero_of_the_shifts": "The blank only adds HfO₂ to HfO₂, which should shift nothing, yet its vacuum step lies 0.26 ± 0.05 V from that of the stack with no layer, for an unknown cause. So the zero of these shifts is unsure by about that much, and those from the blank were mostly more negative than the measured ones.", "threshold_shift_of_all_cells_V": {"mean": -0.791, "standard_error": 0.085, "cells": 128, "mean_from_the_stack_with_no_layer": -0.526}, "r2SCAN": {"vacuum_step_hafnia_less_silica_eV": -0.566, "slab_gap_eV": 3.816, "highest_filled_state_shares": {"Si": 0.0, "O": 0.91, "Hf": 0.08, "Ra": 0.01, "Yb": 0.0}, "lowest_empty_state_shares": {"Si": 0.06, "O": 0.38, "Hf": 0.15, "Ra": 0.13, "Yb": 0.29}, "threshold_shift_V": -1.526, "largest_force_left_eV_per_angstrom": 0.159, "dopants": {"Ra": {"effective_coordination_number": 5.2, "oxygen_bond_angstrom": 2.762, "share_of_its_oxygens_on_Si": 0.35, "share_of_its_oxygens_on_Hf": 0.61}, "Yb": {"effective_coordination_number": 4.43, "oxygen_bond_angstrom": 2.161, "share_of_its_oxygens_on_Si": 0.69, "share_of_its_oxygens_on_Hf": 0.25}}, "Si_O_Si_bridges": 43, "oxygens_on_one_Si": 10, "O_O_bonds": 0}, "structure_from_the_learned_potentials": {"cell_angstrom": [10.5, 10.5, 30.0], "elements": "Si O Si Si Si O O O O Si O O Si O O O O O Si O O Si O O Si Si O Si O Si O O O O Si O O Si O Si O O O Si Si O Si Si Si O Si O O O Si O O O O O O O O Si O O O O O Si O O O Hf Hf Hf Hf Hf Hf O Hf O Hf O O O O O Hf Hf O O O O Hf O O O Hf O O O O O Hf O O O O Hf Hf Hf Hf O O O O O O O O Hf O Hf O O O Hf O O O O Hf O O O O Hf O Hf O O Hf O Ra Ra O O O Yb O Ra O Ra Yb O O O Yb O O Yb", "tags": "111101100011101111100011001001100010010001111001001111000110010000110111121221211111212122211222211112121211212212112211112112211122112222221222111111111111111111", "positions_angstrom": [[9.979, 0.757, 13.276], [5.928, 1.906, 14.239], [6.311, 7.302, 11.852], [2.221, 7.123, 9.648], [8.864, 7.868, 6.551], [8.749, 1.356, 14.222], [1.374, 5.926, 10.23], [5.533, 2.681, 6.888], [7.373, 4.471, 6.248], [2.384, 2.802, 9.104], [3.588, 10.073, 12.661], [9.351, 3.66, 10.414], [5.849, 4.362, 11.662], [10.433, 10.126, 8.779], [4.205, 9.61, 10.165], [8.414, 1.181, 9.951], [9.03, 8.277, 10.575], [3.285, 1.672, 9.937], [8.018, 7.428, 9.61], [9.747, 3.645, 5.6], [7.304, 3.575, 8.693], [9.928, 2.061, 5.98], [6.468, 5.74, 12.33], [9.5, 9.86, 12.673], [4.35, 5.27, 9.008], [6.373, 3.944, 7.399], [2.431, 8.033, 11.098], [0.784, 9.171, 7.767], [3.167, 4.187, 8.889], [8.994, 8.385, 12.225], [9.968, 7.353, 12.928], [6.188, 0.344, 5.87], [8.029, 0.079, 7.715], [1.421, 7.861, 8.453], [0.114, 3.195, 11.284], [2.064, 2.247, 7.641], [4.922, 0.519, 8.222], [7.223, 1.628, 10.996], [10.311, 8.581, 6.63], [8.949, 4.845, 6.381], [3.718, 6.763, 9.088], [0.723, 0.402, 14.288], [7.432, 8.145, 12.679], [8.597, 4.444, 9.251], [4.483, 0.616, 9.709], [1.906, 10.106, 7.084], [2.13, 1.106, 6.507], [7.153, 0.872, 13.982], [5.07, 1.144, 6.722], [5.334, 5.141, 7.74], [3.752, 8.939, 11.563], [6.842, 10.243, 15.084], [5.661, 1.284, 10.594], [8.219, 5.857, 9.902], [7.746, 10.481, 6.109], [3.649, 1.097, 5.924], [9.071, 6.394, 5.876], [5.287, 4.907, 10.254], [7.037, 3.194, 11.475], [9.815, 1.931, 7.609], [0.899, 1.515, 5.509], [7.224, 0.685, 12.342], [9.45, 4.824, 7.938], [9.256, 0.728, 8.548], [8.181, 7.773, 8.036], [7.981, 8.925, 5.67], [4.652, 3.741, 12.483], [10.309, 1.828, 12.128], [8.751, 1.072, 5.392], [2.051, 1.265, 14.836], [6.538, 7.652, 10.266], [1.172, 2.9, 10.123], [1.798, 0.99, 20.898], [7.044, 9.15, 24.179], [5.237, 7.922, 18.741], [8.794, 6.566, 23.08], [5.291, 1.315, 23.077], [3.546, 5.27, 20.5], [5.292, 6.564, 23.081], [6.792, 6.301, 18.868], [6.811, 5.07, 20.425], [6.999, 0.822, 18.911], [8.766, 1.992, 19.063], [1.568, 7.587, 16.862], [1.79, 10.445, 24.548], [10.018, 3.369, 19.692], [0.047, 5.158, 22.6], [2.049, 3.954, 20.359], [0.043, 9.153, 24.18], [1.792, 6.565, 23.084], [0.039, 10.407, 22.595], [3.919, 0.995, 18.772], [2.223, 5.932, 14.011], [3.54, 10.402, 22.593], [0.043, 3.901, 24.181], [7.044, 2.428, 22.789], [1.79, 2.751, 24.605], [5.288, 6.34, 21.011], [8.623, 7.481, 19.206], [3.622, 6.41, 18.824], [8.784, 5.989, 20.713], [8.794, 8.002, 24.607], [8.783, 2.062, 17.103], [5.292, 10.443, 24.55], [7.056, 10.067, 20.52], [0.044, 7.683, 22.789], [10.297, 0.585, 18.832], [10.443, 8.435, 18.984], [8.79, 10.444, 24.554], [3.471, 10.29, 20.414], [8.794, 1.315, 23.079], [3.543, 9.151, 24.178], [0.028, 10.017, 20.52], [1.792, 8.005, 24.608], [5.33, 1.079, 20.965], [1.795, 9.011, 20.648], [7.044, 10.401, 22.594], [3.542, 7.677, 22.792], [5.255, 9.059, 20.438], [8.748, 8.872, 20.796], [7.21, 8.803, 18.804], [5.514, 2.21, 19.185], [0.042, 2.435, 22.786], [0.09, 6.292, 16.801], [3.359, 8.959, 18.762], [7.043, 7.678, 22.79], [8.789, 5.193, 24.551], [1.869, 7.672, 19.081], [8.74, 0.979, 20.944], [1.788, 6.449, 20.895], [5.292, 2.751, 24.604], [3.539, 5.15, 22.598], [0.295, 4.916, 20.516], [7.308, 3.452, 19.333], [7.04, 5.152, 22.596], [3.542, 2.428, 22.79], [5.29, 5.192, 24.554], [3.541, 3.899, 24.181], [8.794, 2.752, 24.607], [1.79, 1.317, 23.076], [4.984, 3.923, 20.129], [5.293, 8.002, 24.604], [7.043, 3.899, 24.179], [1.792, 5.194, 24.56], [9.152, 9.952, 16.534], [3.493, 8.028, 15.101], [0.527, 4.27, 12.414], [5.502, 2.405, 17.179], [8.888, 7.141, 17.137], [4.371, 1.71, 12.752], [10.337, 4.769, 15.617], [7.508, 3.865, 16.004], [0.477, 5.806, 18.674], [1.707, 2.34, 18.368], [1.399, 4.061, 14.376], [3.234, 0.351, 15.458], [5.231, 8.792, 16.959], [4.802, 7.821, 12.178], [5.145, 0.425, 16.474], [2.534, 2.204, 13.586], [1.49, 2.405, 15.813], [1.125, 6.362, 12.264]]}, "structure_after_r2SCAN": {"cell_angstrom": [10.5, 10.5, 30.0], "elements": "Si O Si Si Si O O O O Si O O Si O O O O O Si O O Si O O Si Si O Si O Si O O O O Si O O Si O Si O O O Si Si O Si Si Si O Si O O O Si O O O O O O O O Si O O O O O Si O O O Hf Hf Hf Hf Hf Hf O Hf O Hf O O O O O Hf Hf O O O O Hf O O O Hf O O O O O Hf O O O O Hf Hf Hf Hf O O O O O O O O Hf O Hf O O O Hf O O O O Hf O O O O Hf O Hf O O Hf O Ra Ra O O O Yb O Ra O Ra Yb O O O Yb O O Yb", "tags": "111101100011101111100011001001100010010001111001001111000110010000110111121221211111212122211222211112121211212212112211112112211122112222221222111111111111111111", "positions_angstrom": [[10.119, 0.657, 13.234], [6.273, 2.229, 14.298], [6.316, 7.312, 11.839], [2.23, 7.138, 9.657], [8.864, 7.868, 6.551], [8.958, 1.191, 14.275], [1.391, 5.932, 10.232], [5.533, 2.681, 6.888], [7.373, 4.471, 6.248], [2.384, 2.802, 9.104], [3.647, 10.139, 12.638], [9.374, 3.658, 10.417], [5.855, 4.35, 11.641], [10.433, 10.126, 8.779], [4.202, 9.617, 10.147], [8.434, 1.176, 9.96], [9.08, 8.198, 10.537], [3.31, 1.688, 9.898], [8.013, 7.404, 9.6], [9.747, 3.645, 5.6], [7.304, 3.575, 8.693], [9.928, 2.061, 5.98], [6.432, 5.746, 12.31], [9.58, 9.837, 12.519], [4.35, 5.27, 9.008], [6.373, 3.944, 7.399], [2.452, 8.051, 11.107], [0.784, 9.171, 7.767], [3.167, 4.187, 8.889], [9.047, 8.352, 12.18], [10.014, 7.332, 12.919], [6.188, 0.344, 5.87], [8.029, 0.079, 7.715], [1.421, 7.861, 8.453], [0.136, 3.179, 11.291], [2.064, 2.247, 7.641], [4.922, 0.519, 8.222], [7.25, 1.63, 11.027], [10.311, 8.581, 6.63], [8.949, 4.845, 6.381], [3.718, 6.763, 9.088], [0.921, 0.247, 14.154], [7.483, 8.133, 12.63], [8.601, 4.425, 9.259], [4.506, 0.632, 9.726], [1.906, 10.106, 7.084], [2.13, 1.106, 6.507], [7.314, 1.009, 14.093], [5.07, 1.144, 6.722], [5.334, 5.141, 7.74], [3.776, 8.975, 11.564], [6.807, 10.386, 15.137], [5.708, 1.229, 10.622], [8.172, 5.829, 9.885], [7.746, 10.481, 6.109], [3.649, 1.097, 5.924], [9.071, 6.394, 5.876], [5.28, 4.911, 10.247], [7.061, 3.222, 11.4], [9.815, 1.931, 7.609], [0.899, 1.515, 5.509], [7.264, 0.779, 12.434], [9.45, 4.824, 7.938], [9.256, 0.728, 8.548], [8.181, 7.773, 8.036], [7.981, 8.925, 5.67], [4.674, 3.658, 12.428], [10.378, 1.802, 12.13], [8.751, 1.072, 5.392], [2.139, 1.208, 14.8], [6.541, 7.666, 10.249], [1.167, 2.889, 10.106], [1.655, 0.889, 20.909], [6.892, 9.05, 24.173], [5.072, 7.817, 18.797], [8.642, 6.466, 23.074], [5.14, 1.214, 23.071], [3.388, 5.184, 20.515], [5.14, 6.463, 23.075], [6.628, 6.183, 18.866], [6.654, 4.988, 20.435], [6.823, 0.717, 18.877], [8.622, 1.907, 19.059], [1.397, 7.594, 16.901], [1.639, 10.344, 24.542], [9.864, 3.325, 19.621], [-0.105, 5.057, 22.594], [1.899, 3.886, 20.384], [-0.109, 9.052, 24.173], [1.64, 6.464, 23.078], [-0.112, 10.306, 22.589], [3.836, 0.853, 18.794], [2.222, 5.844, 14.027], [3.389, 10.301, 22.587], [-0.109, 3.8, 24.175], [6.892, 2.327, 22.783], [1.638, 2.65, 24.599], [5.134, 6.258, 21.017], [8.451, 7.406, 19.226], [3.47, 6.316, 18.846], [8.624, 5.916, 20.717], [8.642, 7.901, 24.6], [8.581, 2.004, 17.13], [5.14, 10.342, 24.544], [6.896, 9.988, 20.52], [-0.108, 7.582, 22.783], [10.135, 0.495, 18.848], [10.28, 8.34, 19.03], [8.639, 10.343, 24.548], [3.324, 10.19, 20.425], [8.642, 1.214, 23.073], [3.391, 9.05, 24.172], [-0.13, 9.927, 20.519], [1.641, 7.904, 24.602], [5.202, 0.999, 20.989], [1.634, 8.929, 20.652], [6.893, 10.3, 22.588], [3.39, 7.576, 22.786], [5.102, 8.981, 20.48], [8.584, 8.802, 20.804], [7.024, 8.694, 18.852], [5.372, 2.141, 19.231], [-0.11, 2.334, 22.78], [-0.012, 6.24, 16.849], [3.226, 8.844, 18.818], [6.892, 7.577, 22.784], [8.638, 5.092, 24.545], [1.716, 7.59, 19.108], [8.572, 0.9, 20.947], [1.642, 6.367, 20.915], [5.141, 2.65, 24.598], [3.387, 5.049, 22.592], [0.156, 4.821, 20.505], [7.16, 3.333, 19.428], [6.888, 5.051, 22.59], [3.39, 2.327, 22.784], [5.139, 5.092, 24.547], [3.39, 3.799, 24.175], [8.642, 2.651, 24.601], [1.638, 1.216, 23.07], [4.83, 3.863, 20.133], [5.141, 7.901, 24.598], [6.891, 3.798, 24.173], [1.641, 5.093, 24.554], [9.214, 9.912, 16.578], [3.34, 8.054, 15.117], [0.552, 4.252, 12.417], [5.322, 2.403, 17.265], [8.756, 7.015, 17.194], [4.562, 1.692, 12.998], [10.358, 4.733, 15.653], [7.273, 3.999, 16.297], [0.402, 5.734, 18.694], [1.603, 2.258, 18.383], [1.368, 3.989, 14.41], [3.41, 0.392, 15.403], [5.082, 8.662, 17.015], [4.824, 7.861, 12.183], [5.195, 0.33, 16.684], [2.642, 2.226, 13.625], [1.408, 2.234, 15.786], [1.172, 6.324, 12.285]]}, "run_times": ["melt and quench of 2 cells with the learned potential PET-MAD, 64 runs (162 atoms): 2,057 to 6,083 s each on 4 vCPUs (AMD EPYC, Intel Xeon).", "r²SCAN relaxation in VASP, 128 runs (162 atoms): 1,213 to 7,098 s each on 16 vCPUs (AMD EPYC, Intel Xeon).", "HSE06 single point in VASP, 4 runs (162 atoms): 1,849 to 2,240 s each on 16 vCPUs (AMD EPYC, Intel Xeon)."]}